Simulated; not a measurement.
{"material": "PtSi on BeTe(001)", "family": "semiconductors under one contact", "design": {"semiconductor": "BeTe", "face": "(001)", "contact": "PtSi"}, "name": "PtSi on BeTe(001)", "semiconductor": "BeTe", "semiconductor_face": "(001)", "contact": "PtSi", "contact_structure": "MnP type", "contact_space_group": "Pnma", "spin": "none, so any magnetic order is left out", "terminating_element": null, "segregated_element": null, "method": "Periodic cells of alternating semiconductor and contact, each with two interfaces and its own orientation of the contact, which takes the strain. The learned potential PET-MAD chose each cell's endings and arrangement. Our DFT code then relaxed all but the semiconductor's middle in r²SCAN (PAW, 480 eV). A barrier joins r²SCAN's Fermi level to the bulk's HSE06 band edges through the electrostatic potential in that middle, with spin–orbit coupling in the valence edge. It and the interface energy are means of the cell's two interfaces. The interface energy is against the bulk semiconductor and the strained contact, whose strain energy is the learned potential's, at the chemical potentials given, which are in the middle of any range that is left free, and against the pure element for any added atoms. That with no reservoir has each cell at the potentials that favour it least, of those that the two crystals allow. A relaxation has settled once its forces are under 0.12 eV/Å and the next step promises under 0.03 eV, or once they are under 0.35 eV/Å and two steps have gained under 0.03 eV.", "check_against_measurements": {"summary": "The calculated electron barriers were compared with 84 published values, for cleanly laid metals and a few silicides on 16 semiconductors, and their difference between two semiconductors under one contact was 0.42 eV off (root mean square), or 0.38 eV without two partly finished cases. Diamond, SiC, GaN and ZnO were then set aside, as their barriers had been 0.6 to 1.2 eV off in separate checks of changing the contact, and on the other eleven it was 0.30 eV off, against 0.58 eV for predicting none, with barriers that were 0.16 eV too low on average, and nearly 0.4 eV on ZnS, ZnTe and CdTe. The difference between two contacts on one III–V crystal was worse than predicting none, and so was that between two nitrides or other such compounds on Si or Ge. On Ge, counting a later comparison, six of the seven contacts that were calculated under 0.35 eV measure 0.49 to 0.60. The ordered alloys, InAs, GaSb, AlSb, AlP, BP, BAs, BeTe, CdSe, the polar faces of CdS, compound contacts on any of these but Si and Ge, hole barriers, interface energies and the effect of changing the face are unchecked.", "properties": {"electron barrier": {"bar": "missed, with an error in a change of 0.42 eV, against a bar of 0.40 and 1.50 for predicting no change, once two partly finished cases are counted", "least_change_taken_as_resolved": "0.45 eV"}}, "failed": {"a barrier's change between two contacts on one III–V crystal": "an error in a change of 0.22 eV, against a bar of 0.40 and 0.17 for predicting no change", "a barrier's change between two nitrides or other such compounds on Si or Ge": "an error in a change of 0.36 eV, against a bar of 0.40 and 0.26 for predicting no change"}}, "notes": ["every interface is clean and at 0 K; the search lets the outer 3 to 4 Å of each crystal mix, which for a reactive metal can take up most or all of the contact, as that may be only 11 Å thick", "the search is short and can miss the lowest arrangement, and the barriers have no image lowering or band bending", "the k-mesh is shifted to leave out the zone's centre, so states at a band's very edge aren't sampled; a negative barrier means that the Fermi level lies in the band, and its size is rough", "VASP supplied the band edges' small steps from the k-mesh to the true extrema, and the spin–orbit shift"], "caution": "Some of these results are doubtful; see the notes after them.", "electron_barrier_eV": 2.01, "hole_barrier_eV": 0.4, "hse06_band_gap_eV": 2.41, "interface_energy_J_per_m2": 0.99, "interface_energy_with_no_reservoir_J_per_m2": 1.55, "values_are": "means over the cells", "cells_without_a_result": 0, "barrier_standard_error_eV": 0.18, "barrier_standard_error_is": "from these cells' scatter", "chemical_potentials_against_the_elements_eV": {"Be": -0.47, "Te": -0.47, "Pt": -0.69, "Si": -0.69}, "cells": [{"contact_face": "(010)", "contact_strains_percent": [0.8, -4.8], "area_angstrom2": 64.1, "formula": "Be32Pt29Si27Te36", "electron_barrier_eV": 1.58, "hole_barrier_eV": 0.83, "interface_energy_J_per_m2": 1.02, "rough_electron_barriers_at_the_semiconductors_upper_and_lower_faces_from_the_field_in_its_middle_eV": [1.47, 1.69], "k_mesh": [4, 4, 1], "largest_force_eV_per_angstrom": 0.091, "relaxation_settled": true, "thickest_mixed_layer_angstrom": 0.0, "contact_atoms": 56, "contact_atoms_over_3.6_angstrom_from_the_semiconductors": 42, "structure_from_the_learned_potential": {"lattice_angstrom": [[8.005, 0.0, 0.0], [0.0, 8.005, 0.0], [0.745, 2.901, 38.735]], "species": ["Pt", "Pt", "Si", "Si", "Pt", "Si", "Pt", "Si", "Pt", "Pt", "Pt", "Si", "Te", "Te", "Te", "Te", "Be", "Be", "Be", "Be", "Te", "Te", "Te", "Te", "Be", "Be", "Be", "Be", "Te", "Te", "Te", "Te", "Be", "Be", "Be", "Be", "Te", "Te", "Te", "Te", "Be", "Be", "Be", "Be", "Te", "Te", "Te", "Te", "Be", "Be", "Be", "Be", "Te", "Te", "Te", "Te", "Be", "Be", "Be", "Be", "Te", "Te", "Te", "Te", "Be", "Be", "Be", "Be", "Te", "Te", "Te", "Te", "Be", "Be", "Be", "Be", "Te", "Te", "Te", "Te", "Si", "Si", "Pt", "Pt", "Pt", "Pt", "Si", "Si", "Si", "Si", "Pt", "Pt", "Pt", "Pt", "Si", "Si", "Si", "Si", "Pt", "Pt", "Pt", "Pt", "Si", "Si", "Si", "Si", "Pt", "Pt", "Pt", "Pt", "Si", "Si", "Si", "Si", "Pt", "Pt", "Pt", "Pt", "Si", "Si", "Si", "Si", "Pt", "Pt"], "cartesian_positions_angstrom": [[3.731, 2.397, -14.927], [7.599, 6.307, -14.849], [1.532, 1.447, -14.71], [2.032, 6.195, -14.528], [1.359, 3.913, -14.595], [5.337, 5.508, -14.501], [5.221, 0.004, -14.528], [6.108, 2.313, -14.471], [7.085, 3.897, -13.045], [1.24, 7.869, -13.005], [4.26, 4.176, -12.961], [3.602, 0.107, -12.786], [8.018, 1.894, -11.496], [0.056, 5.931, -11.398], [3.951, 2.119, -11.212], [4.037, 6.067, -11.175], [6.056, 1.922, -9.97], [6.121, 6.086, -9.914], [1.904, 2.071, -9.912], [1.965, 5.937, -9.886], [6.053, 3.994, -8.562], [1.961, 0.008, -8.526], [6.022, 0.015, -8.465], [1.994, 3.994, -8.443], [4.045, 3.992, -7.097], [3.977, 0.005, -7.094], [7.994, 4.004, -7.056], [8.012, 0.009, -7.053], [4.006, 6.0, -5.68], [4.007, 1.998, -5.669], [-0.004, 6.008, -5.651], [-0.0, 2.004, -5.645], [6.004, 2.001, -4.245], [6.004, 6.004, -4.245], [2.001, 2.001, -4.245], [2.001, 6.004, -4.245], [6.004, 4.002, -2.83], [6.004, 8.005, -2.83], [2.001, 4.002, -2.83], [2.001, 8.005, -2.83], [0.0, 0.0, -1.415], [0.0, 4.002, -1.415], [4.002, 0.0, -1.415], [4.002, 4.002, -1.415], [0.0, 2.001, 0.0], [0.0, 6.004, 0.0], [4.002, 2.001, 0.0], [4.002, 6.004, 0.0], [2.001, 6.004, 1.415], [2.001, 2.001, 1.415], [6.004, 6.004, 1.415], [6.004, 2.001, 1.415], [2.001, 8.005, 2.83], [2.001, 4.002, 2.83], [6.004, 8.005, 2.83], [6.004, 4.002, 2.83], [4.002, 4.002, 4.245], [4.002, 0.0, 4.245], [8.005, 4.002, 4.245], [8.005, 0.0, 4.245], [4.0, 6.003, 5.665], [4.002, 2.0, 5.661], [-0.0, 6.002, 5.662], [-0.002, 2.001, 5.666], [2.002, 1.977, 7.068], [6.004, 5.979, 7.069], [1.996, 6.033, 7.075], [5.998, 2.031, 7.075], [1.996, 3.999, 8.442], [6.002, 8.002, 8.442], [1.999, 0.006, 8.56], [6.005, 4.008, 8.561], [7.909, 0.022, 9.908], [3.906, 4.022, 9.904], [0.091, 3.983, 9.914], [4.093, 7.984, 9.909], [0.072, 6.012, 11.287], [4.078, 2.007, 11.283], [7.957, 2.006, 11.363], [3.956, 6.006, 11.358], [6.089, 5.313, 12.874], [2.088, 1.312, 12.872], [1.986, 6.94, 13.071], [5.985, 2.937, 13.073], [2.095, 2.743, 14.727], [6.099, 6.747, 14.726], [0.338, 7.548, 14.68], [4.339, 3.545, 14.684], [3.611, 7.022, 14.805], [7.611, 3.018, 14.808], [0.6, 5.189, 15.019], [4.604, 1.187, 15.023], [4.49, 5.22, 16.38], [0.484, 1.214, 16.379], [6.232, 0.379, 16.576], [2.232, 4.387, 16.57], [2.931, 1.118, 16.668], [6.934, 5.116, 16.667], [6.09, 2.816, 16.852], [2.086, 6.821, 16.846], [5.999, 6.793, 18.332], [2.003, 2.799, 18.322], [4.304, 3.72, 18.356], [0.298, 7.718, 18.354], [7.61, 3.011, 18.641], [3.612, 7.009, 18.63], [4.497, 1.308, 18.668], [0.487, 5.306, 18.666], [4.523, 5.21, 20.182], [0.54, 1.222, 20.16], [6.244, 0.367, 20.262], [2.218, 4.338, 20.289], [2.956, 1.058, 20.478], [6.956, 5.074, 20.491], [6.071, 2.763, 20.585], [2.067, 6.757, 20.553], [6.035, 6.834, 22.032], [1.975, 2.774, 22.073], [4.309, 3.666, 22.143], [0.317, 7.69, 22.124], [7.59, 3.009, 22.415], [3.614, 7.009, 22.33], [4.45, 1.274, 22.46], [0.487, 5.277, 22.436]]}, "structure_relaxed_in_r2scan": {"lattice_angstrom": [[8.005, 0.0, 0.0], [0.0, 8.005, 0.0], [0.746, 2.918, 38.685]], "species": ["Pt", "Pt", "Si", "Si", "Pt", "Si", "Pt", "Si", "Pt", "Pt", "Pt", "Si", "Te", "Te", "Te", "Te", "Be", "Be", "Be", "Be", "Te", "Te", "Te", "Te", "Be", "Be", "Be", "Be", "Te", "Te", "Te", "Te", "Be", "Be", "Be", "Be", "Te", "Te", "Te", "Te", "Be", "Be", "Be", "Be", "Te", "Te", "Te", "Te", "Be", "Be", "Be", "Be", "Te", "Te", "Te", "Te", "Be", "Be", "Be", "Be", "Te", "Te", "Te", "Te", "Be", "Be", "Be", "Be", "Te", "Te", "Te", "Te", "Be", "Be", "Be", "Be", "Te", "Te", "Te", "Te", "Si", "Si", "Pt", "Pt", "Pt", "Pt", "Si", "Si", "Si", "Si", "Pt", "Pt", "Pt", "Pt", "Si", "Si", "Si", "Si", "Pt", "Pt", "Pt", "Pt", "Si", "Si", "Si", "Si", "Pt", "Pt", "Pt", "Pt", "Si", "Si", "Si", "Si", "Pt", "Pt", "Pt", "Pt", "Si", "Si", "Si", "Si", "Pt", "Pt"], "cartesian_positions_angstrom": [[3.767, 2.388, -14.926], [7.562, 6.282, -14.846], [1.566, 1.472, -14.699], [2.006, 6.194, -14.518], [1.36, 3.908, -14.602], [5.306, 5.532, -14.48], [5.222, -0.008, -14.518], [6.132, 2.294, -14.429], [7.134, 3.869, -13.038], [1.253, 7.888, -13.001], [4.302, 4.15, -12.966], [3.604, 0.105, -12.806], [8.01, 1.89, -11.488], [0.033, 5.941, -11.406], [3.935, 2.12, -11.208], [4.035, 6.046, -11.186], [6.048, 1.924, -9.967], [6.115, 6.09, -9.913], [1.904, 2.059, -9.901], [1.952, 5.948, -9.898], [6.05, 3.996, -8.566], [1.957, 0.004, -8.518], [6.014, 0.017, -8.462], [1.984, 4.002, -8.453], [4.037, 3.995, -7.109], [3.977, 0.005, -7.096], [7.99, 4.004, -7.065], [8.006, 0.009, -7.057], [4.004, 6.0, -5.68], [4.005, 2.003, -5.671], [-0.005, 6.006, -5.654], [-0.001, 2.007, -5.649], [6.004, 2.001, -4.245], [6.004, 6.004, -4.245], [2.001, 2.001, -4.245], [2.001, 6.004, -4.245], [6.004, 4.002, -2.83], [6.004, 8.005, -2.83], [2.001, 4.002, -2.83], [2.001, 8.005, -2.83], [0.0, 0.0, -1.415], [0.0, 4.002, -1.415], [4.002, 0.0, -1.415], [4.002, 4.002, -1.415], [0.0, 2.001, 0.0], [0.0, 6.004, 0.0], [4.002, 2.001, 0.0], [4.002, 6.004, 0.0], [2.001, 6.004, 1.415], [2.001, 2.001, 1.415], [6.004, 6.004, 1.415], [6.004, 2.001, 1.415], [2.001, 8.005, 2.83], [2.001, 4.002, 2.83], [6.004, 8.005, 2.83], [6.004, 4.002, 2.83], [4.002, 4.002, 4.245], [4.002, 0.0, 4.245], [8.005, 4.002, 4.245], [8.005, 0.0, 4.245], [3.994, 6.002, 5.668], [3.998, 2.0, 5.664], [-0.005, 6.002, 5.665], [-0.008, 2.0, 5.669], [1.997, 1.974, 7.078], [5.998, 5.977, 7.077], [1.99, 6.023, 7.087], [5.992, 2.02, 7.087], [1.99, 3.99, 8.451], [5.99, 7.991, 8.451], [1.987, 0.002, 8.558], [5.99, 4.004, 8.556], [7.901, 0.006, 9.92], [3.902, 4.004, 9.922], [0.069, 3.984, 9.915], [4.07, 7.985, 9.92], [0.07, 5.996, 11.306], [4.072, 1.992, 11.311], [7.93, 2.001, 11.362], [3.937, 5.999, 11.368], [6.068, 5.317, 12.867], [2.049, 1.332, 12.862], [1.987, 6.959, 13.091], [5.989, 2.942, 13.102], [2.079, 2.743, 14.732], [6.085, 6.763, 14.711], [0.335, 7.56, 14.694], [4.326, 3.553, 14.689], [3.64, 7.054, 14.774], [7.638, 3.029, 14.79], [0.571, 5.202, 15.054], [4.596, 1.203, 15.067], [4.473, 5.229, 16.389], [0.476, 1.212, 16.421], [6.23, 0.392, 16.583], [2.217, 4.4, 16.567], [2.907, 1.149, 16.679], [6.901, 5.142, 16.677], [6.11, 2.834, 16.852], [2.108, 6.843, 16.819], [6.014, 6.812, 18.329], [2.02, 2.83, 18.34], [4.318, 3.718, 18.335], [0.322, 7.681, 18.362], [7.627, 2.99, 18.643], [3.627, 7.002, 18.614], [4.486, 1.317, 18.669], [0.497, 5.286, 18.651], [4.53, 5.201, 20.156], [0.54, 1.199, 20.156], [6.232, 0.396, 20.225], [2.214, 4.369, 20.286], [2.944, 1.076, 20.461], [6.966, 5.083, 20.482], [6.113, 2.781, 20.585], [2.092, 6.775, 20.531], [6.074, 6.856, 21.978], [2.014, 2.782, 22.07], [4.35, 3.658, 22.116], [0.364, 7.651, 22.124], [7.624, 3.012, 22.404], [3.651, 6.989, 22.296], [4.446, 1.253, 22.421], [0.496, 5.25, 22.419]]}}, {"contact_face": "(001)", "contact_strains_percent": [0.8, -6.0], "area_angstrom2": 96.1, "formula": "Be44Pt60Si50Te42", "electron_barrier_eV": 1.88, "hole_barrier_eV": 0.52, "interface_energy_J_per_m2": 0.93, "rough_electron_barriers_at_the_semiconductors_upper_and_lower_faces_from_the_field_in_its_middle_eV": [1.83, 1.94], "k_mesh": [6, 2, 1], "largest_force_eV_per_angstrom": 0.079, "relaxation_settled": true, "thickest_mixed_layer_angstrom": 0.0, "contact_atoms": 110, "contact_atoms_over_3.6_angstrom_from_the_semiconductors": 77, "structure_from_the_learned_potential": {"lattice_angstrom": [[4.002, 4.002, 0.0], [-12.007, 12.007, 0.0], [-3.189, -0.562, 37.865]], "species": ["Pt", "Pt", "Pt", "Pt", "Pt", "Si", "Si", "Si", "Si", "Si", "Si", "Si", "Si", "Si", "Si", "Pt", "Pt", "Pt", "Pt", "Pt", "Pt", "Pt", "Pt", "Pt", "Pt", "Be", "Be", "Be", "Be", "Be", "Te", "Te", "Te", "Te", "Te", "Te", "Be", "Be", "Be", "Be", "Be", "Be", "Te", "Te", "Te", "Te", "Te", "Te", "Be", "Be", "Be", "Be", "Be", "Be", "Te", "Te", "Te", "Te", "Te", "Te", "Be", "Be", "Be", "Be", "Be", "Be", "Te", "Te", "Te", "Te", "Te", "Te", "Be", "Be", "Be", "Be", "Be", "Be", "Te", "Te", "Te", "Te", "Te", "Te", "Be", "Be", "Be", "Be", "Be", "Be", "Te", "Te", "Te", "Te", "Te", "Te", "Be", "Be", "Be", "Be", "Be", "Be", "Te", "Te", "Te", "Te", "Te", "Te", "Be", "Be", "Be", "Pt", "Pt", "Pt", "Pt", "Pt", "Pt", "Pt", "Pt", "Pt", "Pt", "Si", "Si", "Si", "Si", "Si", "Si", "Si", "Si", "Si", "Si", "Pt", "Pt", "Pt", "Pt", "Pt", "Pt", "Pt", "Pt", "Pt", "Pt", "Si", "Si", "Si", "Si", "Si", "Si", "Si", "Si", "Si", "Si", "Pt", "Pt", "Pt", "Pt", "Pt", "Pt", "Pt", "Pt", "Pt", "Pt", "Si", "Si", "Si", "Si", "Si", "Si", "Si", "Si", "Si", "Si", "Pt", "Pt", "Pt", "Pt", "Pt", "Pt", "Pt", "Pt", "Pt", "Pt", "Si", "Si", "Si", "Si", "Si", "Si", "Si", "Si", "Si", "Si", "Pt", "Pt", "Pt", "Pt", "Pt"], "cartesian_positions_angstrom": [[-4.041, 9.727, -14.247], [0.833, 4.812, -14.144], [-8.82, 14.529, -14.149], [-6.378, 12.009, -14.108], [-1.604, 7.215, -14.084], [-5.451, 5.757, -13.395], [-0.733, 0.904, -13.281], [-7.886, 8.304, -13.315], [-3.049, 3.514, -13.246], [-10.119, 10.66, -13.222], [-5.258, 8.407, -12.341], [-9.915, 13.306, -12.304], [-0.427, 3.65, -12.243], [-7.217, 11.43, -11.897], [-2.286, 6.477, -11.835], [-2.891, 8.75, -11.823], [-4.929, 10.782, -11.733], [-0.022, 5.974, -11.696], [-7.641, 13.708, -11.684], [1.99, 3.767, -11.571], [0.071, 1.615, -11.221], [-4.597, 6.317, -11.294], [-7.295, 9.105, -11.121], [-2.48, 4.254, -11.061], [-9.386, 11.3, -11.06], [-2.834, 10.778, -10.627], [-0.879, 8.052, -10.587], [-5.634, 12.958, -10.552], [1.617, 5.975, -10.005], [-5.781, 10.267, -9.664], [1.985, 3.916, -8.728], [-6.12, 8.061, -8.58], [-9.986, 12.143, -8.558], [-2.059, 3.944, -8.423], [-1.899, 7.859, -8.406], [-6.035, 12.128, -8.264], [-7.992, 15.972, -7.235], [0.022, 3.962, -7.186], [-3.93, 8.008, -7.159], [-8.124, 12.066, -7.041], [-8.013, 8.05, -6.983], [-0.007, 7.967, -6.981], [-8.0, 10.047, -5.623], [-8.028, 14.062, -5.653], [-4.009, 6.034, -5.661], [-3.998, 9.989, -5.676], [0.002, 1.971, -5.729], [0.02, 5.932, -5.647], [-2.001, 10.006, -4.245], [-6.004, 10.006, -4.245], [2.001, 6.004, -4.245], [-2.001, 6.004, -4.245], [-6.004, 14.008, -4.245], [2.001, 2.001, -4.245], [-6.004, 8.005, -2.83], [-6.004, 12.007, -2.83], [-2.001, 4.002, -2.83], [-2.001, 8.005, -2.83], [-10.006, 12.007, -2.83], [2.001, 4.002, -2.83], [0.0, 8.005, -1.415], [-4.002, 8.005, -1.415], [4.002, 4.002, -1.415], [0.0, 4.002, -1.415], [-4.002, 12.007, -1.415], [-8.005, 12.007, -1.415], [-4.002, 6.004, 0.0], [-4.002, 10.006, 0.0], [0.0, 2.001, 0.0], [0.0, 6.004, 0.0], [-8.005, 10.006, 0.0], [-8.005, 14.008, 0.0], [2.001, 6.004, 1.415], [-2.001, 6.004, 1.415], [-6.004, 14.008, 1.415], [2.001, 2.001, 1.415], [-2.001, 10.006, 1.415], [-6.004, 10.006, 1.415], [-2.001, 4.002, 2.83], [-2.001, 8.005, 2.83], [-10.006, 12.007, 2.83], [2.001, 4.002, 2.83], [-6.004, 8.005, 2.83], [-6.004, 12.007, 2.83], [4.002, 4.002, 4.245], [0.0, 4.002, 4.245], [-4.002, 12.007, 4.245], [-8.005, 12.007, 4.245], [0.0, 8.005, 4.245], [-4.002, 8.005, 4.245], [0.003, 2.006, 5.646], [-0.015, 6.017, 5.657], [-8.013, 9.994, 5.683], [-7.974, 13.999, 5.652], [-3.974, 6.001, 5.646], [-4.065, 10.004, 5.708], [-5.993, 6.027, 7.014], [-9.975, 14.024, 7.04], [-2.019, 2.101, 7.076], [-9.989, 10.002, 7.13], [-2.007, 5.943, 7.142], [-6.096, 10.014, 7.224], [2.003, 4.043, 8.317], [-1.876, 8.023, 8.428], [-5.954, 7.88, 8.546], [-9.99, 12.035, 8.492], [-1.744, 4.0, 8.542], [-6.22, 12.076, 8.586], [0.014, 0.46, 9.756], [-3.296, 10.86, 10.306], [-4.371, 4.631, 10.3], [-2.73, 8.528, 10.953], [2.003, 3.897, 10.951], [-5.421, 11.214, 10.996], [-7.604, 13.206, 10.952], [-0.682, 6.377, 11.087], [-2.297, 3.881, 11.205], [-10.182, 11.69, 11.263], [-5.111, 6.825, 11.251], [-0.032, 1.906, 11.578], [-7.099, 8.839, 11.624], [-7.944, 10.984, 11.597], [-2.91, 6.143, 11.715], [-4.732, 9.208, 12.084], [-9.578, 13.915, 12.073], [0.002, 4.333, 12.092], [-6.923, 14.124, 12.982], [-2.079, 9.38, 13.048], [-4.591, 11.775, 13.102], [0.295, 7.063, 13.079], [2.693, 4.612, 13.083], [-1.247, 3.168, 13.891], [-8.391, 10.323, 13.903], [-3.579, 5.56, 13.946], [-10.754, 12.667, 13.911], [-5.884, 7.842, 13.97], [-6.378, 12.363, 14.608], [-8.786, 14.708, 14.506], [0.808, 5.128, 14.547], [-1.533, 7.572, 14.639], [-3.967, 9.932, 14.541], [-8.815, 12.233, 15.27], [0.729, 2.625, 15.237], [-1.652, 5.108, 15.284], [-3.977, 7.452, 15.335], [-6.44, 9.865, 15.233], [-9.106, 9.592, 16.21], [-11.518, 11.983, 16.16], [-1.909, 2.402, 16.169], [-4.297, 4.804, 16.255], [-6.677, 7.189, 16.191], [-7.622, 13.524, 16.97], [1.999, 3.883, 16.931], [-0.371, 6.294, 16.991], [-2.791, 8.731, 17.008], [-5.185, 11.091, 16.956], [-9.607, 11.515, 17.603], [-0.001, 1.892, 17.591], [-2.373, 4.305, 17.632], [-4.776, 6.712, 17.665], [-7.182, 9.101, 17.607], [-7.104, 11.595, 18.35], [-9.527, 14.004, 18.377], [0.117, 4.378, 18.383], [-2.288, 6.79, 18.403], [-4.708, 9.203, 18.403], [-6.879, 14.251, 19.256], [2.733, 4.643, 19.242], [0.365, 7.029, 19.276], [-2.056, 9.435, 19.31], [-4.452, 11.847, 19.248], [-8.389, 10.33, 19.985], [-10.782, 12.735, 20.024], [-1.156, 3.112, 20.024], [-3.552, 5.506, 20.051], [-5.965, 7.919, 20.033], [-6.377, 12.315, 20.649], [-8.79, 14.767, 20.671], [0.833, 5.115, 20.71], [-1.536, 7.499, 20.694], [-3.993, 9.958, 20.692], [-8.876, 12.234, 21.426], [0.762, 2.643, 21.468], [-1.638, 5.026, 21.485], [-4.069, 7.413, 21.449], [-6.473, 9.848, 21.43], [-9.172, 9.593, 22.309], [-11.488, 11.971, 22.394], [-1.906, 2.368, 22.338], [-4.323, 4.762, 22.395], [-6.697, 7.161, 22.388], [-7.633, 13.504, 22.994], [2.037, 3.911, 23.149], [-0.385, 6.289, 23.184], [-2.814, 8.674, 23.0], [-5.193, 11.125, 23.12]]}, "structure_relaxed_in_r2scan": {"lattice_angstrom": [[4.002, 4.002, 0.0], [-12.007, 12.007, 0.0], [-3.178, -0.554, 37.8]], "species": ["Pt", "Pt", "Pt", "Pt", "Pt", "Si", "Si", "Si", "Si", "Si", "Si", "Si", "Si", "Si", "Si", "Pt", "Pt", "Pt", "Pt", "Pt", "Pt", "Pt", "Pt", "Pt", "Pt", "Be", "Be", "Be", "Be", "Be", "Te", "Te", "Te", "Te", "Te", "Te", "Be", "Be", "Be", "Be", "Be", "Be", "Te", "Te", "Te", "Te", "Te", "Te", "Be", "Be", "Be", "Be", "Be", "Be", "Te", "Te", "Te", "Te", "Te", "Te", "Be", "Be", "Be", "Be", "Be", "Be", "Te", "Te", "Te", "Te", "Te", "Te", "Be", "Be", "Be", "Be", "Be", "Be", "Te", "Te", "Te", "Te", "Te", "Te", "Be", "Be", "Be", "Be", "Be", "Be", "Te", "Te", "Te", "Te", "Te", "Te", "Be", "Be", "Be", "Be", "Be", "Be", "Te", "Te", "Te", "Te", "Te", "Te", "Be", "Be", "Be", "Pt", "Pt", "Pt", "Pt", "Pt", "Pt", "Pt", "Pt", "Pt", "Pt", "Si", "Si", "Si", "Si", "Si", "Si", "Si", "Si", "Si", "Si", "Pt", "Pt", "Pt", "Pt", "Pt", "Pt", "Pt", "Pt", "Pt", "Pt", "Si", "Si", "Si", "Si", "Si", "Si", "Si", "Si", "Si", "Si", "Pt", "Pt", "Pt", "Pt", "Pt", "Pt", "Pt", "Pt", "Pt", "Pt", "Si", "Si", "Si", "Si", "Si", "Si", "Si", "Si", "Si", "Si", "Pt", "Pt", "Pt", "Pt", "Pt", "Pt", "Pt", "Pt", "Pt", "Pt", "Si", "Si", "Si", "Si", "Si", "Si", "Si", "Si", "Si", "Si", "Pt", "Pt", "Pt", "Pt", "Pt"], "cartesian_positions_angstrom": [[-4.044, 9.71, -14.212], [0.815, 4.803, -14.101], [-8.799, 14.509, -14.112], [-6.414, 12.005, -14.079], [-1.577, 7.185, -14.061], [-5.475, 5.748, -13.391], [-0.755, 0.908, -13.266], [-7.928, 8.275, -13.315], [-3.079, 3.482, -13.248], [-10.188, 10.642, -13.222], [-5.28, 8.386, -12.34], [-9.951, 13.312, -12.278], [-0.425, 3.658, -12.244], [-7.23, 11.433, -11.823], [-2.278, 6.49, -11.787], [-2.9, 8.742, -11.815], [-4.97, 10.768, -11.706], [-0.024, 5.985, -11.63], [-7.659, 13.688, -11.642], [1.997, 3.735, -11.556], [0.026, 1.634, -11.224], [-4.591, 6.286, -11.297], [-7.345, 9.074, -11.15], [-2.455, 4.234, -11.082], [-9.43, 11.309, -11.085], [-2.811, 10.789, -10.67], [-0.896, 8.056, -10.539], [-5.684, 13.013, -10.491], [1.447, 6.086, -9.855], [-5.819, 10.241, -9.636], [2.007, 3.975, -8.783], [-6.105, 8.026, -8.583], [-9.957, 12.184, -8.545], [-2.069, 4.017, -8.391], [-1.888, 7.85, -8.352], [-6.018, 12.119, -8.258], [-7.954, 15.973, -7.237], [0.025, 3.959, -7.183], [-3.926, 8.002, -7.127], [-8.093, 12.056, -7.029], [-7.991, 8.04, -6.988], [-0.011, 7.98, -6.946], [-8.0, 10.041, -5.621], [-8.028, 14.062, -5.66], [-4.014, 6.031, -5.64], [-3.998, 9.99, -5.67], [0.004, 1.972, -5.738], [0.033, 5.928, -5.646], [-2.001, 10.006, -4.245], [-6.004, 10.006, -4.245], [2.001, 6.004, -4.245], [-2.001, 6.004, -4.245], [-6.004, 14.008, -4.245], [2.001, 2.001, -4.245], [-6.004, 8.005, -2.83], [-6.004, 12.007, -2.83], [-2.001, 4.002, -2.83], [-2.001, 8.005, -2.83], [-10.006, 12.007, -2.83], [2.001, 4.002, -2.83], [0.0, 8.005, -1.415], [-4.002, 8.005, -1.415], [4.002, 4.002, -1.415], [0.0, 4.002, -1.415], [-4.002, 12.007, -1.415], [-8.005, 12.007, -1.415], [-4.002, 6.004, 0.0], [-4.002, 10.006, 0.0], [0.0, 2.001, 0.0], [0.0, 6.004, 0.0], [-8.005, 10.006, 0.0], [-8.005, 14.008, 0.0], [2.001, 6.004, 1.415], [-2.001, 6.004, 1.415], [-6.004, 14.008, 1.415], [2.001, 2.001, 1.415], [-2.001, 10.006, 1.415], [-6.004, 10.006, 1.415], [-2.001, 4.002, 2.83], [-2.001, 8.005, 2.83], [-10.006, 12.007, 2.83], [2.001, 4.002, 2.83], [-6.004, 8.005, 2.83], [-6.004, 12.007, 2.83], [4.002, 4.002, 4.245], [0.0, 4.002, 4.245], [-4.002, 12.007, 4.245], [-8.005, 12.007, 4.245], [0.0, 8.005, 4.245], [-4.002, 8.005, 4.245], [-0.001, 2.001, 5.657], [-0.017, 6.006, 5.664], [-8.014, 9.994, 5.685], [-7.978, 13.998, 5.664], [-3.965, 5.994, 5.638], [-4.055, 10.004, 5.696], [-5.976, 5.997, 6.984], [-9.975, 14.026, 7.042], [-2.026, 2.062, 7.075], [-9.98, 9.974, 7.135], [-2.017, 5.96, 7.146], [-6.085, 10.001, 7.196], [1.918, 4.02, 8.347], [-1.872, 8.028, 8.418], [-5.971, 7.864, 8.453], [-10.054, 12.014, 8.492], [-1.744, 3.993, 8.543], [-6.197, 12.049, 8.587], [-0.058, 0.538, 9.683], [-3.354, 11.036, 10.214], [-4.392, 4.694, 10.304], [-2.787, 8.545, 10.953], [2.003, 3.942, 11.003], [-5.458, 11.205, 11.048], [-7.649, 13.255, 10.948], [-0.685, 6.353, 11.057], [-2.328, 3.904, 11.174], [-10.14, 11.707, 11.201], [-5.17, 6.842, 11.125], [-0.043, 1.9, 11.522], [-7.14, 8.833, 11.7], [-7.958, 10.966, 11.576], [-2.958, 6.175, 11.734], [-4.765, 9.201, 12.087], [-9.606, 13.936, 12.066], [-0.03, 4.311, 12.061], [-6.873, 14.168, 12.95], [-2.0, 9.444, 12.983], [-4.605, 11.752, 13.153], [0.283, 7.092, 13.038], [2.722, 4.652, 13.121], [-1.224, 3.143, 13.862], [-8.341, 10.347, 13.933], [-3.526, 5.608, 13.981], [-10.759, 12.696, 13.885], [-5.889, 7.865, 13.997], [-6.378, 12.426, 14.582], [-8.74, 14.702, 14.476], [0.785, 5.164, 14.506], [-1.512, 7.642, 14.553], [-3.897, 9.901, 14.508], [-8.832, 12.236, 15.275], [0.746, 2.65, 15.208], [-1.632, 5.092, 15.288], [-3.99, 7.449, 15.36], [-6.417, 9.885, 15.247], [-9.083, 9.595, 16.216], [-11.5, 11.984, 16.149], [-1.924, 2.4, 16.144], [-4.27, 4.82, 16.254], [-6.669, 7.178, 16.209], [-7.606, 13.544, 16.959], [2.006, 3.884, 16.895], [-0.38, 6.344, 16.954], [-2.755, 8.736, 16.978], [-5.177, 11.107, 16.918], [-9.602, 11.52, 17.608], [-0.008, 1.89, 17.552], [-2.338, 4.28, 17.639], [-4.775, 6.723, 17.697], [-7.163, 9.077, 17.626], [-7.094, 11.6, 18.323], [-9.528, 14.009, 18.348], [0.126, 4.402, 18.336], [-2.292, 6.785, 18.376], [-4.695, 9.212, 18.374], [-6.876, 14.251, 19.254], [2.737, 4.648, 19.214], [0.373, 7.029, 19.258], [-2.055, 9.432, 19.304], [-4.449, 11.857, 19.245], [-8.375, 10.342, 19.948], [-10.78, 12.746, 20.001], [-1.123, 3.102, 19.971], [-3.534, 5.499, 20.031], [-5.943, 7.926, 20.035], [-6.373, 12.317, 20.638], [-8.801, 14.776, 20.643], [0.838, 5.117, 20.676], [-1.536, 7.494, 20.663], [-3.985, 9.97, 20.664], [-8.872, 12.235, 21.395], [0.761, 2.645, 21.437], [-1.624, 5.004, 21.444], [-4.046, 7.409, 21.424], [-6.476, 9.854, 21.395], [-9.159, 9.613, 22.284], [-11.502, 11.964, 22.372], [-1.876, 2.381, 22.293], [-4.315, 4.755, 22.36], [-6.674, 7.162, 22.375], [-7.657, 13.503, 22.981], [2.013, 3.937, 23.115], [-0.398, 6.291, 23.134], [-2.811, 8.677, 22.978], [-5.208, 11.137, 23.09]]}}, {"contact_face": "(100)", "contact_strains_percent": [4.4, -4.8], "area_angstrom2": 64.1, "formula": "Be32Pt34Si30Te36", "electron_barrier_eV": 2.36, "hole_barrier_eV": 0.04, "interface_energy_J_per_m2": 1.11, "k_mesh": [6, 2, 1], "largest_force_eV_per_angstrom": 0.107, "relaxation_settled": true, "thickest_mixed_layer_angstrom": 0.0, "contact_atoms": 64, "contact_atoms_over_3.6_angstrom_from_the_semiconductors": 48, "structure_from_the_learned_potential": {"lattice_angstrom": [[4.002, 4.002, 0.0], [-8.005, 8.005, 0.0], [1.602, -5.634, 40.663]], "species": ["Pt", "Pt", "Pt", "Pt", "Pt", "Pt", "Si", "Si", "Si", "Si", "Si", "Si", "Pt", "Pt", "Pt", "Pt", "Pt", "Be", "Te", "Te", "Te", "Te", "Be", "Be", "Be", "Te", "Te", "Te", "Te", "Be", "Be", "Be", "Be", "Te", "Te", "Te", "Te", "Be", "Be", "Be", "Be", "Te", "Te", "Te", "Te", "Be", "Be", "Be", "Be", "Te", "Te", "Te", "Te", "Be", "Be", "Be", "Be", "Te", "Te", "Te", "Te", "Be", "Be", "Be", "Be", "Te", "Te", "Te", "Te", "Be", "Be", "Be", "Be", "Te", "Te", "Te", "Te", "Be", "Be", "Be", "Te", "Te", "Te", "Te", "Be", "Pt", "Pt", "Pt", "Pt", "Pt", "Si", "Si", "Si", "Si", "Si", "Si", "Pt", "Pt", "Pt", "Pt", "Pt", "Pt", "Si", "Si", "Si", "Si", "Si", "Si", "Pt", "Pt", "Pt", "Pt", "Pt", "Pt", "Si", "Si", "Si", "Si", "Si", "Si", "Pt", "Pt", "Pt", "Pt", "Pt", "Pt", "Si", "Si", "Si", "Si", "Si", "Si"], "cartesian_positions_angstrom": [[-0.986, 5.832, -16.209], [1.702, 3.098, -16.216], [-3.642, 8.439, -16.069], [1.93, 6.001, -16.125], [-3.41, 11.273, -15.988], [-0.831, 8.694, -15.884], [0.062, 1.553, -15.152], [-5.287, 6.877, -15.0], [-2.639, 4.155, -15.053], [-2.073, 7.545, -14.199], [-4.801, 10.248, -14.209], [1.018, 5.407, -14.051], [1.024, 3.062, -13.537], [-1.276, 5.4, -13.52], [-7.559, 8.086, -13.303], [-4.269, 8.045, -13.244], [-3.216, 3.46, -12.771], [-1.074, 3.646, -12.038], [-4.024, 5.877, -11.471], [-3.838, 10.0, -11.373], [0.179, 1.816, -11.285], [-0.162, 5.716, -10.969], [-5.892, 5.95, -9.919], [-5.831, 10.049, -9.848], [-2.218, 6.061, -9.755], [-5.947, 7.979, -8.521], [2.036, 4.035, -8.545], [-2.056, 3.977, -8.52], [-2.023, 8.055, -8.432], [-0.007, 3.995, -7.154], [3.981, 3.996, -7.113], [-3.963, 3.998, -7.061], [-4.012, 8.021, -7.031], [0.003, 2.0, -5.674], [0.002, 5.986, -5.658], [-4.003, 6.006, -5.639], [-4.003, 10.022, -5.641], [-6.004, 6.004, -4.245], [2.001, 2.001, -4.245], [2.001, 6.004, -4.245], [-2.001, 6.004, -4.245], [-6.004, 8.005, -2.83], [2.001, 4.002, -2.83], [-2.001, 4.002, -2.83], [-2.001, 8.005, -2.83], [0.0, 8.005, -1.415], [-4.002, 8.005, -1.415], [0.0, 0.0, -1.415], [0.0, 4.002, -1.415], [-4.002, 6.004, 0.0], [-4.002, 10.006, 0.0], [0.0, 2.001, 0.0], [0.0, 6.004, 0.0], [2.001, 6.004, 1.415], [-2.001, 6.004, 1.415], [-2.001, 10.006, 1.415], [2.001, 2.001, 1.415], [-2.001, 4.002, 2.83], [-2.001, 8.005, 2.83], [-6.004, 8.005, 2.83], [2.001, 4.002, 2.83], [0.0, 0.0, 4.245], [0.0, 4.002, 4.245], [-4.002, 4.002, 4.245], [-4.002, 8.005, 4.245], [-0.002, 2.002, 5.674], [0.013, 6.001, 5.641], [-4.001, 6.0, 5.638], [-4.021, 10.006, 5.657], [-1.989, 5.989, 7.034], [-6.011, 6.039, 7.062], [1.992, 5.98, 7.114], [-6.012, 9.994, 7.154], [-1.958, 7.978, 8.432], [-6.038, 7.946, 8.52], [2.03, 4.03, 8.543], [-2.03, 4.052, 8.525], [-3.953, 7.781, 9.758], [0.042, 4.164, 9.854], [-4.064, 4.101, 9.918], [-4.29, 9.837, 10.967], [-0.19, 2.172, 11.291], [-0.012, 6.157, 11.374], [-4.133, 5.968, 11.471], [-6.364, 8.913, 12.031], [-6.549, 6.774, 12.774], [-1.964, 5.715, 13.248], [-1.927, 2.457, 13.307], [-4.615, 8.715, 13.517], [1.059, 3.004, 13.541], [-4.603, 11.009, 14.055], [0.244, 5.188, 14.209], [-2.469, 7.916, 14.203], [-5.859, 7.359, 15.055], [-3.137, 4.7, 15.002], [-0.46, 2.053, 15.157], [-1.318, 9.165, 15.88], [1.257, 6.58, 15.993], [-4.011, 11.928, 16.125], [-1.577, 6.352, 16.068], [1.088, 3.689, 16.216], [-4.178, 9.007, 16.205], [-1.113, 4.116, 17.004], [-3.768, 6.734, 16.957], [-6.355, 9.44, 17.079], [-0.266, 7.257, 17.91], [-2.896, 9.956, 17.956], [2.404, 4.616, 18.01], [-1.994, 2.78, 18.844], [-4.65, 5.429, 18.804], [-7.332, 8.103, 18.901], [-1.8, 5.615, 18.953], [-4.471, 8.293, 18.956], [0.858, 2.958, 19.01], [0.359, 5.242, 19.881], [-2.292, 7.883, 19.84], [-4.977, 10.572, 19.879], [-3.147, 4.746, 20.787], [-5.822, 7.414, 20.789], [-0.506, 2.095, 20.827], [1.23, 6.589, 21.709], [-1.427, 9.247, 21.653], [-4.097, 11.924, 21.705], [-1.604, 6.392, 21.818], [-4.283, 9.056, 21.76], [1.045, 3.734, 21.859], [-1.13, 4.117, 22.755], [-3.771, 6.785, 22.655], [-6.434, 9.488, 22.707], [-0.27, 7.271, 23.661], [-2.952, 10.028, 23.589], [2.347, 4.616, 23.709]]}, "structure_relaxed_in_r2scan": {"lattice_angstrom": [[4.002, 4.002, 0.0], [-8.005, 8.005, 0.0], [1.62, -5.638, 40.591]], "species": ["Pt", "Pt", "Pt", "Pt", "Pt", "Pt", "Si", "Si", "Si", "Si", "Si", "Si", "Pt", "Pt", "Pt", "Pt", "Pt", "Be", "Te", "Te", "Te", "Te", "Be", "Be", "Be", "Te", "Te", "Te", "Te", "Be", "Be", "Be", "Be", "Te", "Te", "Te", "Te", "Be", "Be", "Be", "Be", "Te", "Te", "Te", "Te", "Be", "Be", "Be", "Be", "Te", "Te", "Te", "Te", "Be", "Be", "Be", "Be", "Te", "Te", "Te", "Te", "Be", "Be", "Be", "Be", "Te", "Te", "Te", "Te", "Be", "Be", "Be", "Be", "Te", "Te", "Te", "Te", "Be", "Be", "Be", "Te", "Te", "Te", "Te", "Be", "Pt", "Pt", "Pt", "Pt", "Pt", "Si", "Si", "Si", "Si", "Si", "Si", "Pt", "Pt", "Pt", "Pt", "Pt", "Pt", "Si", "Si", "Si", "Si", "Si", "Si", "Pt", "Pt", "Pt", "Pt", "Pt", "Pt", "Si", "Si", "Si", "Si", "Si", "Si", "Pt", "Pt", "Pt", "Pt", "Pt", "Pt", "Si", "Si", "Si", "Si", "Si", "Si"], "cartesian_positions_angstrom": [[-1.024, 5.807, -16.184], [1.692, 3.08, -16.182], [-3.661, 8.424, -16.05], [1.914, 5.999, -16.09], [-3.375, 11.277, -15.952], [-0.802, 8.681, -15.919], [0.039, 1.559, -15.128], [-5.253, 6.836, -14.968], [-2.654, 4.123, -15.001], [-1.987, 7.587, -14.178], [-4.787, 10.23, -14.209], [0.958, 5.358, -14.046], [1.033, 3.01, -13.52], [-1.337, 5.416, -13.475], [-7.639, 8.095, -13.269], [-4.174, 8.044, -13.269], [-3.216, 3.383, -12.77], [-1.093, 3.653, -11.987], [-4.0, 5.884, -11.461], [-3.818, 9.999, -11.372], [0.18, 1.831, -11.264], [-0.138, 5.712, -10.93], [-5.88, 5.961, -9.913], [-5.816, 10.014, -9.868], [-2.192, 6.064, -9.759], [-5.943, 7.979, -8.521], [2.029, 4.013, -8.555], [-2.067, 3.978, -8.503], [-2.02, 8.051, -8.431], [-0.017, 4.006, -7.145], [3.981, 4.002, -7.109], [-3.973, 4.006, -7.043], [-4.002, 8.027, -7.028], [0.0, 2.004, -5.689], [0.003, 5.988, -5.666], [-4.005, 6.014, -5.642], [-4.004, 10.025, -5.652], [-6.004, 6.004, -4.245], [2.001, 2.001, -4.245], [2.001, 6.004, -4.245], [-2.001, 6.004, -4.245], [-6.004, 8.005, -2.83], [2.001, 4.002, -2.83], [-2.001, 4.002, -2.83], [-2.001, 8.005, -2.83], [0.0, 8.005, -1.415], [-4.002, 8.005, -1.415], [0.0, 0.0, -1.415], [0.0, 4.002, -1.415], [-4.002, 6.004, 0.0], [-4.002, 10.006, 0.0], [0.0, 2.001, 0.0], [0.0, 6.004, 0.0], [2.001, 6.004, 1.415], [-2.001, 6.004, 1.415], [-2.001, 10.006, 1.415], [2.001, 2.001, 1.415], [-2.001, 4.002, 2.83], [-2.001, 8.005, 2.83], [-6.004, 8.005, 2.83], [2.001, 4.002, 2.83], [0.0, 0.0, 4.245], [0.0, 4.002, 4.245], [-4.002, 4.002, 4.245], [-4.002, 8.005, 4.245], [0.002, 2.001, 5.692], [0.02, 6.0, 5.656], [-3.992, 5.999, 5.646], [-4.019, 10.008, 5.668], [-1.98, 5.999, 7.035], [-6.001, 6.028, 7.049], [2.0, 5.978, 7.116], [-6.0, 9.985, 7.15], [-1.956, 7.98, 8.441], [-6.029, 7.934, 8.509], [2.01, 4.025, 8.564], [-2.028, 4.057, 8.53], [-3.945, 7.807, 9.769], [0.006, 4.181, 9.882], [-4.045, 4.116, 9.928], [-4.296, 9.858, 10.947], [-0.17, 2.171, 11.28], [-0.011, 6.177, 11.39], [-4.124, 5.999, 11.474], [-6.353, 8.902, 12.002], [-6.628, 6.781, 12.789], [-1.969, 5.829, 13.292], [-1.912, 2.339, 13.287], [-4.594, 8.659, 13.498], [1.002, 3.026, 13.543], [-4.652, 10.955, 14.068], [0.216, 5.209, 14.233], [-2.423, 8.016, 14.202], [-5.89, 7.341, 15.023], [-3.174, 4.749, 14.994], [-0.446, 2.028, 15.151], [-1.33, 9.195, 15.949], [1.267, 6.624, 15.971], [-4.013, 11.908, 16.116], [-1.585, 6.336, 16.076], [1.071, 3.684, 16.208], [-4.205, 8.971, 16.21], [-1.104, 4.107, 17.021], [-3.758, 6.736, 17.011], [-6.364, 9.422, 17.084], [-0.233, 7.23, 17.903], [-2.868, 9.935, 17.937], [2.44, 4.584, 17.984], [-1.976, 2.734, 18.824], [-4.634, 5.378, 18.832], [-7.317, 8.068, 18.892], [-1.772, 5.602, 18.919], [-4.425, 8.282, 18.962], [0.889, 2.954, 18.963], [0.375, 5.233, 19.87], [-2.282, 7.865, 19.873], [-4.97, 10.556, 19.88], [-3.147, 4.753, 20.752], [-5.829, 7.414, 20.744], [-0.515, 2.097, 20.75], [1.225, 6.609, 21.701], [-1.423, 9.27, 21.658], [-4.1, 11.961, 21.659], [-1.641, 6.402, 21.795], [-4.31, 9.067, 21.728], [1.004, 3.744, 21.788], [-1.146, 4.14, 22.716], [-3.792, 6.816, 22.635], [-6.446, 9.513, 22.684], [-0.268, 7.274, 23.599], [-2.957, 10.017, 23.536], [2.362, 4.616, 23.61]]}}, {"contact_face": "(001)", "contact_strains_percent": [-0.9, -4.3], "area_angstrom2": 96.1, "formula": "Be48Pt60Si50Te48", "electron_barrier_eV": 2.22, "hole_barrier_eV": 0.19, "interface_energy_J_per_m2": 0.92, "rough_electron_barriers_at_the_semiconductors_upper_and_lower_faces_from_the_field_in_its_middle_eV": [1.82, 2.63], "k_mesh": [4, 4, 1], "largest_force_eV_per_angstrom": 0.06, "relaxation_settled": true, "thickest_mixed_layer_angstrom": 0.0, "contact_atoms": 110, "contact_atoms_over_3.6_angstrom_from_the_semiconductors": 74, "structure_from_the_learned_potential": {"lattice_angstrom": [[4.002, 8.005, 0.0], [-8.005, 8.005, 0.0], [3.947, 1.816, 40.597]], "species": ["Pt", "Pt", "Pt", "Pt", "Pt", "Si", "Si", "Si", "Si", "Si", "Si", "Si", "Si", "Si", "Si", "Pt", "Pt", "Pt", "Pt", "Pt", "Pt", "Pt", "Pt", "Pt", "Pt", "Be", "Be", "Be", "Te", "Te", "Te", "Te", "Te", "Te", "Be", "Be", "Be", "Be", "Te", "Te", "Te", "Te", "Te", "Te", "Be", "Be", "Be", "Be", "Be", "Be", "Te", "Te", "Te", "Te", "Te", "Te", "Be", "Be", "Be", "Be", "Be", "Be", "Te", "Te", "Te", "Te", "Te", "Te", "Be", "Be", "Be", "Be", "Be", "Be", "Te", "Te", "Te", "Te", "Te", "Te", "Be", "Be", "Be", "Be", "Be", "Be", "Te", "Te", "Te", "Te", "Te", "Te", "Be", "Be", "Be", "Be", "Be", "Be", "Te", "Te", "Te", "Te", "Te", "Te", "Be", "Be", "Be", "Be", "Be", "Be", "Te", "Te", "Te", "Te", "Te", "Te", "Be", "Be", "Be", "Be", "Be", "Pt", "Pt", "Pt", "Pt", "Pt", "Pt", "Pt", "Pt", "Pt", "Si", "Pt", "Si", "Si", "Si", "Si", "Si", "Si", "Si", "Si", "Si", "Pt", "Pt", "Pt", "Pt", "Pt", "Pt", "Pt", "Pt", "Pt", "Pt", "Si", "Si", "Si", "Si", "Si", "Si", "Si", "Si", "Si", "Si", "Pt", "Pt", "Pt", "Pt", "Pt", "Pt", "Pt", "Pt", "Pt", "Pt", "Si", "Si", "Si", "Si", "Si", "Si", "Si", "Si", "Si", "Si", "Pt", "Pt", "Pt", "Pt", "Pt", "Pt", "Pt", "Pt", "Pt", "Pt", "Si", "Si", "Si", "Si", "Si", "Si", "Si", "Si", "Si", "Si", "Pt", "Pt", "Pt", "Pt", "Pt"], "cartesian_positions_angstrom": [[-3.201, 3.472, -16.66], [-0.043, 5.056, -16.657], [-5.62, 8.25, -16.632], [3.166, 6.662, -16.627], [-2.423, 9.848, -16.56], [-4.77, 10.546, -15.808], [-1.551, 12.138, -15.784], [-2.332, 5.825, -15.805], [0.048, 0.957, -15.806], [0.79, 7.445, -15.806], [-4.154, 13.228, -14.814], [-4.861, 6.709, -14.795], [0.711, 3.63, -14.821], [1.564, 10.015, -14.817], [-1.811, 8.582, -14.567], [1.59, 5.889, -14.232], [-4.237, 8.932, -14.107], [-1.675, 4.214, -14.157], [-0.683, 10.703, -14.124], [-7.072, 7.54, -14.066], [-2.116, 13.025, -13.69], [-5.218, 11.448, -13.688], [-2.778, 6.651, -13.629], [-0.379, 1.843, -13.642], [0.511, 8.295, -13.549], [2.797, 7.551, -13.019], [-6.257, 9.244, -12.664], [-3.467, 3.976, -12.58], [-0.364, 5.895, -12.354], [-3.638, 14.149, -11.627], [-4.212, 10.052, -11.559], [-0.133, 9.895, -11.402], [-3.844, 5.919, -11.183], [-0.119, 2.411, -11.072], [-6.074, 10.034, -9.837], [1.878, 9.934, -9.831], [-5.959, 6.093, -9.806], [-2.264, 5.985, -9.396], [-1.996, 12.01, -8.591], [1.954, 7.91, -8.574], [-5.953, 12.082, -8.557], [-1.989, 8.101, -8.506], [-5.996, 8.057, -8.44], [-2.0, 3.911, -8.349], [-3.983, 12.027, -7.149], [3.909, 8.013, -7.118], [0.015, 7.99, -7.112], [0.124, 3.968, -7.07], [-3.949, 8.027, -7.056], [-0.103, 12.023, -7.057], [0.007, 1.98, -5.638], [0.009, 5.991, -5.653], [-0.012, 9.998, -5.646], [-4.009, 6.018, -5.633], [-3.99, 10.034, -5.65], [-4.007, 14.018, -5.664], [-2.001, 14.008, -4.245], [-6.004, 10.006, -4.245], [2.001, 6.004, -4.245], [-2.001, 2.001, -4.245], [-2.001, 6.004, -4.245], [-2.001, 10.006, -4.245], [-6.004, 8.005, -2.83], [-6.004, 12.007, -2.83], [2.001, 8.005, -2.83], [-2.001, 4.002, -2.83], [-2.001, 8.005, -2.83], [-2.001, 12.007, -2.83], [-4.002, 4.002, -1.415], [-4.002, 8.005, -1.415], [-4.002, 12.007, -1.415], [0.0, 0.0, -1.415], [0.0, 4.002, -1.415], [0.0, 8.005, -1.415], [-4.002, 6.004, 0.0], [-4.002, 10.006, 0.0], [-4.002, 14.008, 0.0], [0.0, 2.001, 0.0], [0.0, 6.004, 0.0], [0.0, 10.006, 0.0], [-2.001, 2.001, 1.415], [-2.001, 6.004, 1.415], [-2.001, 10.006, 1.415], [-6.004, 6.004, 1.415], [-6.004, 10.006, 1.415], [2.001, 6.004, 1.415], [-2.001, 4.002, 2.83], [-2.001, 8.005, 2.83], [-2.001, 12.007, 2.83], [-6.004, 8.005, 2.83], [-6.004, 12.007, 2.83], [2.001, 8.005, 2.83], [0.0, 0.0, 4.245], [0.0, 4.002, 4.245], [0.0, 8.005, 4.245], [-4.002, 4.002, 4.245], [-4.002, 8.005, 4.245], [-4.002, 12.007, 4.245], [0.01, 2.004, 5.673], [-0.016, 6.004, 5.684], [-0.006, 10.018, 5.671], [-3.997, 5.997, 5.641], [-3.954, 9.993, 5.674], [-4.055, 14.006, 5.646], [-2.032, 13.92, 7.018], [-5.957, 9.956, 7.039], [-2.006, 2.031, 7.081], [-2.025, 6.005, 7.115], [1.975, 6.092, 7.104], [-1.977, 10.054, 7.21], [-6.04, 7.896, 8.382], [-1.91, 12.069, 8.508], [2.072, 3.97, 8.471], [1.83, 8.117, 8.569], [-1.941, 7.973, 8.511], [-1.997, 4.018, 8.518], [-4.075, 15.671, 9.598], [0.038, 4.077, 9.874], [-2.843, 8.055, 10.668], [-4.856, 12.816, 10.59], [-5.923, 6.949, 10.712], [-0.412, 7.759, 10.954], [-2.53, 12.606, 11.098], [-6.209, 10.889, 11.107], [2.856, 9.249, 11.135], [-3.863, 5.939, 11.339], [-2.016, 3.818, 11.286], [-4.106, 14.771, 11.675], [0.733, 5.336, 11.693], [-1.945, 9.932, 11.767], [-0.328, 11.625, 11.827], [-4.683, 8.581, 11.881], [-1.558, 6.026, 12.135], [-4.037, 10.922, 12.168], [1.617, 7.539, 12.228], [-7.096, 9.003, 12.24], [-1.753, 2.32, 13.183], [-0.822, 8.52, 13.204], [-3.126, 13.277, 13.307], [1.475, 3.747, 13.29], [-4.113, 6.905, 13.435], [-0.855, 4.468, 14.157], [2.362, 6.071, 14.149], [-0.099, 10.859, 14.161], [-6.486, 7.683, 14.18], [-3.239, 9.266, 14.315], [1.199, 8.505, 14.571], [-1.253, 13.312, 14.852], [0.317, 2.077, 14.645], [-1.968, 6.887, 14.57], [-4.463, 11.665, 14.578], [0.328, 6.2, 15.445], [-2.098, 11.013, 15.5], [3.483, 7.785, 15.462], [-2.941, 4.585, 15.416], [-5.324, 9.38, 15.475], [0.38, 9.968, 16.428], [-6.034, 6.821, 16.499], [-0.421, 3.582, 16.417], [-2.782, 8.358, 16.468], [-5.211, 13.176, 16.41], [-0.444, 7.702, 17.194], [-2.876, 12.49, 17.238], [2.74, 9.304, 17.193], [-3.625, 6.106, 17.217], [-6.057, 10.902, 17.191], [-1.665, 10.082, 17.862], [-4.098, 14.889, 17.816], [-2.48, 3.68, 17.786], [-4.869, 8.49, 17.845], [0.72, 5.281, 17.785], [1.586, 7.6, 18.562], [-0.802, 12.391, 18.574], [-7.219, 9.199, 18.56], [-1.603, 5.988, 18.57], [-4.016, 10.787, 18.575], [-0.896, 8.552, 19.554], [-3.31, 13.364, 19.551], [-1.708, 2.168, 19.532], [-4.1, 6.95, 19.551], [1.494, 3.767, 19.528], [2.331, 6.058, 20.278], [-0.056, 10.864, 20.319], [-6.476, 7.659, 20.284], [-0.865, 4.462, 20.303], [-3.269, 9.256, 20.31], [1.154, 8.469, 20.905], [-1.252, 13.268, 20.912], [0.355, 2.074, 20.892], [-2.046, 6.866, 20.916], [-4.462, 11.665, 20.902], [0.294, 6.173, 21.659], [-2.103, 10.949, 21.669], [3.492, 7.773, 21.648], [-2.904, 4.554, 21.684], [-5.315, 9.353, 21.661], [0.403, 9.973, 22.662], [-6.032, 6.774, 22.633], [-0.431, 3.573, 22.649], [-2.833, 8.375, 22.646], [-5.22, 13.186, 22.612], [-0.463, 7.676, 23.444], [-2.86, 12.475, 23.388], [2.756, 9.296, 23.373], [-3.654, 6.073, 23.42], [-6.059, 10.892, 23.389]]}, "structure_relaxed_in_r2scan": {"lattice_angstrom": [[4.002, 8.005, 0.0], [-8.005, 8.005, 0.0], [3.929, 1.96, 40.434]], "species": ["Pt", "Pt", "Pt", "Pt", "Pt", "Si", "Si", "Si", "Si", "Si", "Si", "Si", "Si", "Si", "Si", "Pt", "Pt", "Pt", "Pt", "Pt", "Pt", "Pt", "Pt", "Pt", "Pt", "Be", "Be", "Be", "Te", "Te", "Te", "Te", "Te", "Te", "Be", "Be", "Be", "Be", "Te", "Te", "Te", "Te", "Te", "Te", "Be", "Be", "Be", "Be", "Be", "Be", "Te", "Te", "Te", "Te", "Te", "Te", "Be", "Be", "Be", "Be", "Be", "Be", "Te", "Te", "Te", "Te", "Te", "Te", "Be", "Be", "Be", "Be", "Be", "Be", "Te", "Te", "Te", "Te", "Te", "Te", "Be", "Be", "Be", "Be", "Be", "Be", "Te", "Te", "Te", "Te", "Te", "Te", "Be", "Be", "Be", "Be", "Be", "Be", "Te", "Te", "Te", "Te", "Te", "Te", "Be", "Be", "Be", "Be", "Be", "Be", "Te", "Te", "Te", "Te", "Te", "Te", "Be", "Be", "Be", "Be", "Be", "Pt", "Pt", "Pt", "Pt", "Pt", "Pt", "Pt", "Pt", "Pt", "Si", "Pt", "Si", "Si", "Si", "Si", "Si", "Si", "Si", "Si", "Si", "Pt", "Pt", "Pt", "Pt", "Pt", "Pt", "Pt", "Pt", "Pt", "Pt", "Si", "Si", "Si", "Si", "Si", "Si", "Si", "Si", "Si", "Si", "Pt", "Pt", "Pt", "Pt", "Pt", "Pt", "Pt", "Pt", "Pt", "Pt", "Si", "Si", "Si", "Si", "Si", "Si", "Si", "Si", "Si", "Si", "Pt", "Pt", "Pt", "Pt", "Pt", "Pt", "Pt", "Pt", "Pt", "Pt", "Si", "Si", "Si", "Si", "Si", "Si", "Si", "Si", "Si", "Si", "Pt", "Pt", "Pt", "Pt", "Pt"], "cartesian_positions_angstrom": [[-3.228, 3.355, -16.563], [-0.05, 4.96, -16.572], [-5.587, 8.165, -16.546], [3.23, 6.583, -16.528], [-2.424, 9.731, -16.45], [-4.806, 10.525, -15.762], [-1.569, 12.085, -15.752], [-2.337, 5.794, -15.771], [0.057, 0.929, -15.772], [0.732, 7.404, -15.777], [-4.158, 13.177, -14.709], [-4.828, 6.609, -14.734], [0.653, 3.608, -14.711], [1.57, 9.871, -14.733], [-1.885, 8.671, -14.334], [1.579, 5.868, -14.231], [-4.267, 8.877, -14.084], [-1.766, 4.12, -14.14], [-0.618, 10.716, -14.038], [-7.0, 7.521, -14.062], [-2.113, 12.963, -13.639], [-5.265, 11.4, -13.651], [-2.744, 6.609, -13.59], [-0.374, 1.781, -13.605], [0.376, 8.222, -13.528], [2.819, 7.506, -13.09], [-6.312, 9.239, -12.61], [-3.433, 3.99, -12.49], [-0.374, 5.807, -12.36], [-3.567, 14.163, -11.616], [-4.229, 10.055, -11.563], [-0.252, 9.848, -11.375], [-3.775, 5.905, -11.113], [-0.17, 2.426, -11.03], [-6.118, 9.992, -9.838], [1.855, 9.965, -9.795], [-5.9, 6.109, -9.808], [-2.206, 5.991, -9.35], [-2.008, 12.016, -8.59], [1.94, 7.909, -8.57], [-5.955, 12.051, -8.562], [-1.958, 8.105, -8.457], [-5.982, 8.05, -8.431], [-2.022, 3.912, -8.309], [-3.992, 12.027, -7.142], [3.919, 8.012, -7.116], [0.034, 8.004, -7.072], [0.117, 3.964, -7.059], [-3.952, 8.04, -7.04], [-0.119, 12.033, -7.035], [0.008, 1.976, -5.646], [0.015, 5.988, -5.654], [-0.015, 10.01, -5.639], [-4.011, 6.027, -5.634], [-3.989, 10.04, -5.653], [-4.012, 14.015, -5.674], [-2.001, 14.008, -4.245], [-6.004, 10.006, -4.245], [2.001, 6.004, -4.245], [-2.001, 2.001, -4.245], [-2.001, 6.004, -4.245], [-2.001, 10.006, -4.245], [-6.004, 8.005, -2.83], [-6.004, 12.007, -2.83], [2.001, 8.005, -2.83], [-2.001, 4.002, -2.83], [-2.001, 8.005, -2.83], [-2.001, 12.007, -2.83], [-4.002, 4.002, -1.415], [-4.002, 8.005, -1.415], [-4.002, 12.007, -1.415], [0.0, 0.0, -1.415], [0.0, 4.002, -1.415], [0.0, 8.005, -1.415], [-4.002, 6.004, 0.0], [-4.002, 10.006, 0.0], [-4.002, 14.008, 0.0], [0.0, 2.001, 0.0], [0.0, 6.004, 0.0], [0.0, 10.006, 0.0], [-2.001, 2.001, 1.415], [-2.001, 6.004, 1.415], [-2.001, 10.006, 1.415], [-6.004, 6.004, 1.415], [-6.004, 10.006, 1.415], [2.001, 6.004, 1.415], [-2.001, 4.002, 2.83], [-2.001, 8.005, 2.83], [-2.001, 12.007, 2.83], [-6.004, 8.005, 2.83], [-6.004, 12.007, 2.83], [2.001, 8.005, 2.83], [0.0, 0.0, 4.245], [0.0, 4.002, 4.245], [0.0, 8.005, 4.245], [-4.002, 4.002, 4.245], [-4.002, 8.005, 4.245], [-4.002, 12.007, 4.245], [0.018, 1.996, 5.677], [-0.014, 5.996, 5.69], [0.005, 10.015, 5.677], [-3.992, 5.997, 5.647], [-3.948, 9.981, 5.681], [-4.05, 14.0, 5.65], [-2.028, 13.924, 7.001], [-5.953, 9.934, 7.036], [-1.995, 1.984, 7.08], [-2.021, 6.005, 7.113], [1.972, 6.055, 7.102], [-1.959, 10.04, 7.186], [-6.033, 7.877, 8.369], [-1.847, 12.064, 8.482], [2.122, 3.933, 8.461], [1.823, 8.094, 8.581], [-1.954, 7.968, 8.509], [-1.912, 3.99, 8.5], [-4.057, 15.673, 9.597], [0.137, 4.056, 9.87], [-2.724, 8.052, 10.702], [-4.752, 12.727, 10.552], [-5.877, 6.903, 10.676], [-0.308, 7.823, 10.898], [-2.448, 12.62, 11.114], [-6.182, 10.863, 11.164], [2.876, 9.291, 11.178], [-3.789, 5.958, 11.322], [-1.988, 3.816, 11.201], [-4.158, 14.734, 11.662], [0.918, 5.376, 11.65], [-1.887, 9.94, 11.799], [-0.28, 11.645, 11.802], [-4.599, 8.579, 11.847], [-1.417, 6.003, 11.884], [-3.994, 10.932, 12.164], [1.626, 7.621, 12.256], [-6.979, 8.81, 11.944], [-1.793, 2.394, 13.182], [-0.823, 8.529, 13.247], [-3.094, 13.305, 13.273], [1.481, 3.765, 13.305], [-4.072, 6.923, 13.414], [-0.854, 4.619, 13.989], [2.329, 6.139, 14.131], [-0.105, 10.925, 14.146], [-6.527, 7.767, 14.094], [-3.308, 9.346, 14.261], [1.178, 8.572, 14.686], [-1.267, 13.385, 14.844], [0.255, 2.198, 14.731], [-2.02, 6.99, 14.71], [-4.457, 11.776, 14.65], [0.301, 6.246, 15.385], [-2.107, 11.03, 15.45], [3.489, 7.843, 15.388], [-2.915, 4.655, 15.311], [-5.386, 9.436, 15.376], [0.291, 10.065, 16.415], [-6.08, 6.894, 16.442], [-0.504, 3.695, 16.364], [-2.852, 8.461, 16.443], [-5.253, 13.264, 16.392], [-0.434, 7.748, 17.125], [-2.885, 12.526, 17.156], [2.719, 9.33, 17.126], [-3.629, 6.133, 17.136], [-6.066, 10.933, 17.103], [-1.736, 10.094, 17.876], [-4.117, 14.914, 17.809], [-2.517, 3.695, 17.776], [-4.902, 8.506, 17.826], [0.68, 5.296, 17.772], [1.552, 7.67, 18.489], [-0.841, 12.472, 18.492], [-7.255, 9.283, 18.476], [-1.635, 6.071, 18.494], [-4.07, 10.863, 18.501], [-0.902, 8.576, 19.499], [-3.317, 13.398, 19.496], [-1.721, 2.201, 19.474], [-4.11, 6.982, 19.492], [1.491, 3.798, 19.461], [2.268, 6.124, 20.163], [-0.13, 10.934, 20.204], [-6.534, 7.732, 20.177], [-0.926, 4.526, 20.192], [-3.331, 9.322, 20.219], [1.133, 8.556, 20.846], [-1.273, 13.363, 20.864], [0.341, 2.166, 20.827], [-2.073, 6.947, 20.868], [-4.484, 11.755, 20.851], [0.269, 6.179, 21.572], [-2.13, 10.976, 21.574], [3.471, 7.772, 21.543], [-2.938, 4.575, 21.578], [-5.343, 9.377, 21.572], [0.394, 10.045, 22.592], [-6.055, 6.871, 22.58], [-0.468, 3.633, 22.589], [-2.845, 8.456, 22.576], [-5.257, 13.256, 22.556], [-0.462, 7.726, 23.263], [-2.862, 12.524, 23.214], [2.747, 9.343, 23.166], [-3.667, 6.098, 23.25], [-6.072, 10.925, 23.243]]}}], "notes_on_the_results": {"notes": ["in cells 1 and 3 the two interfaces together are rich in the semiconductor's anions, as the search could choose among a face's endings and add atoms; a real contact with fewer to draw on could have another barrier", "at hole barriers under 0.00 eV the Fermi level is inside r²SCAN's own valence band, whose holes may hold the barrier up", "the search could add or remove atoms at the chemical potentials given, as if from a reservoir, and the interface energy includes what that gained; had the two crystals been their only source, with pure elements left over, the same cells would give 1.55 J/m², or less if those elements reacted in turn"]}, "run_times": ["structure search with the learned potential PET-MAD, 5 runs (121 to 206 atoms): 530 to 1,286 s each on 16 vCPUs (AMD EPYC).", "r²SCAN relaxation in our DFT code, 4 runs (124 to 206 atoms): 93 to 703 s each on 16 vCPUs (AMD EPYC, Intel Xeon).", "r²SCAN single point in our DFT code (124 atoms): 548 s on 16 vCPUs (AMD EPYC).", "r²SCAN single point in our DFT code, 2 runs (196 to 206 atoms): 213 to 611 s each on 60 vCPUs (AMD EPYC, Intel Xeon).", "r²SCAN single point in our DFT code (132 atoms): 115 s on 16 vCPUs (AMD EPYC)."]}